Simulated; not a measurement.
{"formula": "C36H28CuN2O2", "space_group": "P-1", "property": "band gap", "method": {"name": "HSE06, without phonons or spin–orbit coupling", "program": "dft", "known_error": "In our tests on nine magnetic oxides of copper, HSE06's gap was always wider than the measured one, by 1.4 eV on average."}, "notes": ["The least direct gap is taken within one spin.", "Excitations within a partly filled d shell can absorb light far below this gap.", "Coordinates of k are in the reciprocal axes of the conventional cell.", "The remaining notes are on the crystal's structure and ground state.", "r²SCAN binds monovalent Cu in oxides too weakly against divalent Cu and the metal, by about 0.1 eV for each Cu atom in our test against measurement. So it makes Cu₂O unstable against CuO and Cu, though the real one is stable.", "r²SCAN+rVV10 can choose the wrong magnetic order, or give one to a crystal that really has none."], "caution": "The crystal's structure or ground state is in some doubt; see the notes after the results.", "structure": {"cell": {"a": 7.208, "b": 9.428, "c": 10.49, "alpha": 103.26, "beta": 96.51, "gamma": 106}, "sites": [["N", "2i", 0.1407, 0.9391, 0.8578], ["H", "2i", 0.0443, 0.6185, 0.5711], ["H", "2i", -0.0216, 0.6571, 0.8744], ["H", "2i", 0.1379, 0.4553, 0.863], ["H", "2i", 0.2491, 0.6656, 0.4096], ["H", "2i", 0.2601, 0.9693, 0.6957], ["H", "2i", 0.2477, 0.3639, 0.3312], ["H", "2i", 0.3248, 0.7699, 0.2181], ["H", "2i", 0.3172, 0.2234, 0.1495], ["H", "2i", 0.3325, 0.4811, 0.1033], ["H", "2i", 0.3784, 0.1008, 0.5902], ["H", "2i", 0.4526, 0.2177, 0.4112], ["H", "2i", 0.4357, 0.3804, 0.8741], ["H", "2i", 0.4756, 0.0242, 0.1405], ["H", "2i", 0.4766, 0.5706, 0.2648], ["Cu", "1a", 0, 0, 0], ["C", "2i", 0.0031, 0.2556, 0.5697], ["C", "2i", 0.0503, 0.3221, 0.4656], ["C", "2i", 0.0717, 0.1087, 0.7269], ["C", "2i", 0.0865, 0.8657, 0.2121], ["C", "2i", 0.121, 0.1731, 0.6181], ["C", "2i", 0.1324, 0.6819, 0.8672], ["C", "2i", 0.1606, 0.7284, 0.371], ["C", "2i", 0.1654, 1.0053, 0.7616], ["C", "2i", 0.2037, 0.7855, 0.2663], ["C", "2i", 0.2116, 0.3112, 0.4104], ["C", "2i", 0.223, 0.5692, 0.8616], ["C", "2i", 0.2378, 0.8277, 0.8613], ["C", "2i", 0.2829, 0.1613, 0.5571], ["C", "2i", 0.3273, 0.2289, 0.4562], ["C", "2i", 0.4214, 0.5994, 0.8528], ["C", "2i", 0.4372, 0.861, 0.8568], ["C", "2i", 0.4731, 0.2522, 0.1465], ["C", "2i", 0.4827, 0.5241, 0.1602], ["O", "2i", 0.1351, 0.9126, 0.1108]], "relaxed_in": "r²SCAN+rVV10", "starting_structure": "a measured one from the Crystallography Open Database"}, "values": {"band_gap_eV": 2.8, "gap_type": "between opposite spins", "valence_top_at": "zone-boundary point k = (0.5, −0.5, 0)", "conduction_bottom_at": "zone-boundary point k = (0, 0.5, 0)", "least_direct_gap_eV": 2.84, "least_direct_gap_at": "zone-boundary point k = (0, 0.5, 0)", "sizes_of_the_largest_moments_within_atomic_spheres_μB": {"Cu": 0.69}}, "ground_state": {"method": "r²SCAN+rVV10", "program": "dft", "energy_above_hull_meV_per_atom": 179, "band_gap_eV": 1.55, "magnetic_order": "ferromagnetic", "kind_of_order_is_decided_in_this_method": false}, "notes_on_the_results": {"notes": ["The valence top is in the minority spin, and the conduction bottom in the other.", "The remaining notes are on the crystal's structure and ground state.", "Its volume ends 7% smaller and its cell's b ends 8% shorter than in the measured structure from which it began. The calculation leaves out thermal and zero-point expansion.", "The magnetic order is undecided, since the lowest states are too close to rank with confidence. The spins lie 7.2 Å or more apart and hardly couple, so they would be paramagnetic at all but the lowest temperatures."]}, "run_times": {"this_property": ["HSE06 single point with band energies (69 atoms, 12 k-points, bands at 8 k-points, spin-polarised): 82 s on 32 vCPUs (Intel Xeon)."]}}